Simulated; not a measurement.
{"formula": "Sr2Zn3In5", "space_group": "Ibam", "property": "relaxed structure and formation energy", "method": {"name": "r²SCAN", "program": "dft", "known_error": "On alloys and other crystals with few anions or none in our tests, it missed measured formation enthalpies by 0.05 eV per atom and volumes by 1.5% on average. Its competing phases and elements may have used any of our builds. Put on one zero, their energies agreed within 0.13 meV per atom in nine of ten, but about one magnetic run in fifty ended in another state."}, "notes": ["A learned potential took the relaxation's first steps, and DFT finished it. No distortion of lower symmetry was looked for, except any that an order of spins or orbitals brings, so the crystal may be unstable against one.", "The hull is built from a list of measured and predicted phases of these elements, in the same method. Most of those were relaxed by a learned potential and then loosely by DFT, which in a few left the potential's cell as it was.", "The states at the Fermi level are averaged over about 0.1 eV.", "A label such as Zn1 counts that element's sites, in the structure's order.", "The formation energy is relative to fcc Sr (ferromagnetic in r²SCAN, unlike the real metal; the moments lower that metal by about 8 meV per Sr atom), hcp Zn and tetragonal In.", "Our list of phases has no other structure of this formula, so none was compared."], "structure": {"cell": {"a": 11.846, "b": 12.974, "c": 6.463}, "sites": [["Sr", "8j", 0.2502, 0.128, 0], ["Zn", "4a", 0, 0, 0.25], ["Zn", "8j", 0.1375, 0.3774, 0], ["In", "4b", 0.5, 0, 0.25], ["In", "8g", 0, 0.2546, 0.25], ["In", "8j", 0.1403, 0.8851, 0]], "relaxed_in": "r²SCAN", "before_relaxation": {"source": "a calculated one from the Alexandria database", "space_group": "Ibam", "cell": {"a": 11.868, "b": 13.19, "c": 6.558}, "sites": [["Sr", "8j", 0.2493, 0.1282, 0], ["Zn", "4a", 0, 0, 0.25], ["Zn", "8j", 0.1369, 0.3768, 0], ["In", "4b", 0.5, 0, 0.25], ["In", "8g", 0, 0.2544, 0.25], ["In", "8j", 0.1399, 0.8851, 0]]}}, "values": {"formation_energy_eV_per_atom": -0.396, "energy_above_hull_meV_per_atom": 23, "cohesive_energy_eV_per_atom": 2.4, "band_gap_eV": 0.0, "states_at_fermi_level_per_eV_per_atom": 0.32, "unenhanced_sommerfeld_coefficient_mJ_per_K2_per_mol_of_atoms": 0.74, "density_g_per_cm3": 6.32, "volume_Å3_per_atom": 24.83, "magnetic_order": "none", "dimensions_of_bonding": 3, "is_polar": false, "nearest_neighbours_Å": {"Zn–In": 2.63, "Sr–In": 3.41}, "neighbours": {"Sr": "10 In at 3.41 to 3.76 Å and 6 Zn (3 at 3.50, 1 at 3.51 and 2 at 3.76 Å)", "Zn1": "6 In (4 at 2.76 and 2 at 3.30 Å), 2 Zn at 3.23 Å and 4 Sr at 3.76 Å [distorted cuboctahedron]", "Zn2": "5 In (1 at 2.63 and 4 at 2.79 Å) and 4 Sr (3 at 3.50 and 1 at 3.51 Å)", "In1": "4 Zn at 2.79 Å, 4 In (2 at 3.18 and 2 at 3.23 Å) and 4 Sr at 3.76 Å [distorted cuboctahedron]", "In2": "3 Zn (2 at 2.79 and 1 at 3.30 Å), 5 In (2 at 2.94, 1 at 3.18 and 2 at 3.23 Å) and 4 Sr (2 at 3.70 and 2 at 3.75 Å) [distorted cuboctahedron]", "In3": "3 Zn (1 at 2.63 and 2 at 2.76 Å), 2 In at 2.94 Å and 4 Sr (1 at 3.41, 2 at 3.49 and 1 at 3.58 Å)"}, "lowest_mixture_of_other_formulas": [{"formula": "SrZnIn3", "space_group": "I4mm", "share_of_atoms": 0.636, "formation_energy_eV_per_atom": -0.421, "structure_is_from": "the Materials Project"}, {"formula": "Sr4Zn51", "space_group": "R-3", "share_of_atoms": 0.186, "formation_energy_eV_per_atom": -0.219, "structure_is_from": "the Materials Project"}, {"formula": "SrIn2", "space_group": "P6_3/mmc", "share_of_atoms": 0.178, "formation_energy_eV_per_atom": -0.621, "structure_is_from": "the Materials Project"}], "energy_above_that_mixture_meV_per_atom": 23}, "notes_on_the_results": {"notes": ["The relaxed crystal is itself among the listed phases, one from Alexandria.", "No lower state came from starting with parallel spins."]}, "run_times": {"relaxation_and_ground_state": ["The learned potential PET-MAD, first guess at the structure, which DFT may not use (20 atoms): 21 s on 4 vCPUs (AMD EPYC).", "r²SCAN single point, 2 runs (20 atoms): 20 s (81 k-points, light settings) and 24 s (24 k-points, spin-polarised) on 4 vCPUs (AMD EPYC).", "r²SCAN single point, 3 runs (20 atoms): from 14 s (81 k-points, spin-polarised, light settings) to 16 s (180 k-points) on 16 vCPUs, summing to 44 s.", "r²SCAN relaxation (20 atoms, 96 k-points, 4 steps): 18 s on 16 vCPUs (AMD EPYC).", "r²SCAN single point with band energies (20 atoms, 96 k-points, bands at 108 k-points): 40 s on 16 vCPUs (AMD EPYC).", "Together these used 32 vCPU-minutes."]}}